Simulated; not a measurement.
{"formula": "CaScRuO6", "space_group": "P-31c", "property": "band gap", "method": {"name": "HSE06, without phonons or spin–orbit coupling", "program": "The DFT code, with its own PAW data", "known_error": "In our one test on a magnet of a 4d or 5d metal HSE06's gap was about 2 eV wider than the measured one, and in 44 magnetic insulators of 3d metals it missed by 0.7 eV on average."}, "notes": ["An atomic sphere holds only a third to three quarters of a 4d or 5d ion's spin.", "The remaining notes are on the crystal's structure and ground state.", "Without a U, r²SCAN can turn an insulating oxide or halide with moments into a metal.", "r²SCAN can give a metal moments that are too large, or that the real one lacks, and can choose the wrong order."], "caution": "Some of these results are doubtful; see the notes after them.", "values": {"band_gap_eV": 0.93, "gap_type": null, "least_direct_gap_eV": null, "sizes_of_the_largest_moments_within_atomic_spheres_μB": {"Ru": 0.71, "O": 0.17}}, "structure": {"cell": {"a": 5.239, "c": 9.797}, "sites": [["Ca", "2b", 0, 0, 0], ["Sc", "2c", "1/3", "2/3", 0.25], ["Ru", "2d", "2/3", "1/3", 0.25], ["O", "12i", 0.0291, 0.3781, 0.642]], "relaxed_in": "r²SCAN", "starting_structure": "a calculated one from the Alexandria database"}, "ground_state": {"method": "r²SCAN", "program": "dft", "energy_above_hull_meV_per_atom": 150, "band_gap_eV": 0.0, "magnetic_order": "ferromagnetic"}, "notes_on_the_results": {"notes": ["By itself the majority spin has a gap of 0.93 eV, and the minority spin one of 1.73.", "The band edges were sought over the whole zone, but the least direct gap wasn't.", "HSE06's state is the lowest that the DFT code found in a search among other orbitals, spin states and valences, in the ground state's cell and magnetic order.", "It lies 18 meV per atom below the state that HSE06 reaches without a search, which over the whole zone has no gap, or one under 0.05 eV.", "Its electrons have less symmetry than the structure, which wasn't relaxed in that state.", "A distortion would probably widen the gap.", "The search can miss a lower state, and doesn't try orders of the charges or orbitals that need a larger cell.", "The gap is from a k-mesh of 75 points, and changes by under 1% on one of 196.", "HSE06 can hold up moments and open a false gap in a compound of a 4d or 5d metal that is really a metal, as many ruthenates and molybdates are.", "The structure was relaxed as a metal's, since r²SCAN leaves it no gap.", "The remaining notes are on the crystal's structure and ground state.", "The Ru ions lie on a symmetry axis and, by a rough count from the net moment, may have their d level partly filled. Uniform strains that split it led to no clearly lower state, but no run started from a Jahn–Teller distortion that alternates from ion to ion. So r²SCAN could have missed a gap that needs such a distortion, or an order of the orbitals or charges.", "The ground state leaves out spin–orbit coupling, which is strong on Ru, and can change or remove the moments, and with them the order and any gap."]}, "run_times": {"this_property": ["HSE06 single point (18 atoms, 75 k-points, spin-polarised): 1.9 min on 16 vCPUs (Intel Xeon).", "HSE06 search for a lower state of the electrons (18 atoms, 75 k-points, spin-polarised): 16 min on 16 vCPUs (Intel Xeon).", "HSE06 single point with a search for the band edges (18 atoms, 75 k-points, spin-polarised): 82 s on 16 vCPUs (Intel Xeon).", "HSE06 single point with a search for the band edges, on a denser k-mesh (18 atoms, 196 k-points, spin-polarised): 3.8 min on 16 vCPUs (Intel Xeon).", "HSE06 single point, repeated for the band edges of the state without a search (18 atoms, 75 k-points, spin-polarised): 76 s on 16 vCPUs (Intel Xeon).", "HSE06 single point for the band edges of the state without a search (18 atoms, 75 k-points, spin-polarised): 32 s on 16 vCPUs (Intel Xeon).", "Together these used 6.8 vCPU-hours."]}}